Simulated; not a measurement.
{"formula": "CoTaSe4", "space_group": "Pmn2_1", "property": "one free layer's structure and bands, and the energy to peel it off the crystal", "method": {"name": "r²SCAN+rVV10", "program": "dft", "known_error": "In our tests its exfoliation energies lay within the wide scatter of measurements for three crystals and 35% under the one measurement for a fourth, and of gapless layers only graphene has been compared, whose work function it put 0.3 eV too low."}, "notes": ["The layer's values leave out spin–orbit coupling.", "The shortest contact between the crystal's layers is Se–Se.", "The layer was relaxed with about 14 Å of vacuum between its images, keeping its symmetry, and wasn't tested for distortions or unstable vibrations. Its cell is converged to about 0.3% by its stress, with any steps made between relaxations in fixed cells.", "The space group and the ground state are the bulk crystal's, as are the sizes of the errors in the later notes, though their warnings about the method hold for the layer too."], "caution": "Some of these results are doubtful; see the notes after them.", "structure": {"free_layer": {"layer_group_in_its_standard_setting": "p2_1/m11", "cell": {"a": 3.464, "b": 11.653, "gamma": 90.0}, "columns": ["element", "x", "y", "height_Å"], "atoms": [["Co", 0.75, 0.3658, -0.039], ["Co", 0.25, 0.6342, 0.039], ["Ta", 0.25, 0.1542, -0.01], ["Ta", 0.75, 0.8458, 0.01], ["Se", 0.25, 0.7788, -1.688], ["Se", 0.25, 0.3104, -1.629], ["Se", 0.75, 0.0437, -1.458], ["Se", 0.75, 0.5431, -1.183], ["Se", 0.25, 0.4569, 1.183], ["Se", 0.25, 0.9563, 1.458], ["Se", 0.75, 0.6896, 1.629], ["Se", 0.75, 0.2212, 1.688]], "relaxed_in": "r²SCAN+rVV10"}, "bulk_crystal": {"cell": {"a": 3.489, "b": 11.709, "c": 12.28}, "sites": [["Co", "2a", 0, 0.0311, 0], ["Co", "2a", 0, 0.2359, 0.4927], ["Ta", "2a", 0, 0.5553, 0.994], ["Ta", "2a", 0, 0.7598, 0.4994], ["Se", "2a", 0, 0.0587, 0.4008], ["Se", "2a", 0, 0.1774, 0.861], ["Se", "2a", 0, 0.3543, 0.1129], ["Se", "2a", 0, 0.3818, 0.632], ["Se", "2a", 0, 0.5588, 0.3818], ["Se", "2a", 0, 0.7097, 0.8627], ["Se", "2a", 0, 0.854, 0.0916], ["Se", "2a", 0, 0.9149, 0.6304]], "relaxed_in": "r²SCAN+rVV10", "starting_structure": "a guess, made by putting other elements into another crystal's structure, and relaxing or resizing it with learned potentials"}}, "values": {"exfoliation_energy_meV_per_Å2": 22.1, "exfoliation_energy_meV_per_atom": 75, "layer_band_gap_eV": 0.0, "layer_states_at_fermi_level_per_eV_per_atom": 0.17, "layer_band_overlap_eV": 0.15, "layer_work_function_eV": 5.23, "layer_magnetic_order": "none", "layer_thickness_between_outermost_nuclei_Å": 3.38, "layer_strain_when_freed_percent": {"least": -0.7, "greatest": -0.5}, "layer_spacing_in_the_crystal_Å": 6.14, "shortest_contact_between_layers_Å": 3.6}, "ground_state": {"method": "r²SCAN+rVV10", "program": "dft", "energy_above_hull_meV_per_atom": 0, "magnetic_order": "none"}, "notes_on_the_results": {"notes": ["The layer's bands overlap only slightly, and the method makes gaps too narrow, so the real layer may have one.", "The remaining notes are on the crystal's structure and ground state.", "The ground state's bands, in r²SCAN+rVV10, touch or overlap only slightly, and that functional can close a real gap."]}, "run_times": {"this_property": ["r²SCAN+rVV10 single point, 12 runs: from 15 s (12 atoms, 80 k-points, cell with vacuum) to 4.3 min (24 atoms, 480 k-points) on 16 vCPUs, summing to 23 min.", "r²SCAN+rVV10 relaxation in a fixed cell, 6 runs (12 atoms, 80 k-points, cell with vacuum): from 24 s (6 steps) to 36 s (7 steps) on 16 vCPUs, summing to 2.9 min.", "r²SCAN+rVV10 single point with band energies, 3 runs (12 atoms, 80 k-points, cell with vacuum): from 21 s (bands at 28 k-points) to 25 s (bands at 48 k-points) on 16 vCPUs (AMD EPYC), summing to 70 s.", "Together these used 7.3 vCPU-hours."]}}